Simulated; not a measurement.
{"formula": "AlNbO4", "space_group": "Pnc2", "property": "infrared spectrum", "method": {"name": "r²SCAN, from the harmonic vibrations at Γ and the Born charges", "program": "dft", "known_error": "In our tests of r²SCAN on 200 measured infrared and Raman lines of 41 crystals, half of the frequencies were within 1.6% and nine in ten within 7%, soft ones worst, but no intensity was compared with a measurement."}, "notes": ["By symmetry, the optical modes are 8A2, seen in Raman spectra alone; and 7A1 + 9B1 + 9B2, seen in both Raman and infrared spectra.", "Only a few kinds of bond are examined in naming a mode's motion, so it may also stretch others.", "The lines are at their harmonic, transverse frequencies. Stability away from Γ wasn't calculated. Intensities are areas, averaged over directions and for a mole of the formula as it's written. A relative one has the largest as 100, and is null where symmetry forbids the line. Brackets give the direction of the field that is absorbed. Only the main shares of the kinetic energy are given.", "The remaining notes are on the crystal's structure and ground state.", "In a wide-gap oxide of Ti, V, Nb, Ta, Mo or W, the gap in r²SCAN is typically 0 to 15% below the measured edge of absorption, by our tests."], "values": {"infrared_active_lines": 25, "strongest_line_cm-1": 479, "its_intensity_km_per_mol": 1359, "total_intensity_km_per_mol": 7816, "highest_polar_longitudinal_frequency_cm-1": 912, "lines": [{"frequency_cm-1": 148, "symmetry": "B1 (∥ a)", "relative_intensity": 20, "raman_active": true, "kinetic_energy": "Nb 49%, O 27%, Al 24%"}, {"frequency_cm-1": 196, "symmetry": "B2 (∥ b)", "relative_intensity": 2, "raman_active": true, "kinetic_energy": "Nb 83%, O 17%"}, {"frequency_cm-1": 199, "symmetry": "A1 (∥ c)", "relative_intensity": 6, "raman_active": true, "kinetic_energy": "Al 34%, Nb 34%, O 33%"}, {"frequency_cm-1": 217, "symmetry": "B1 (∥ a)", "relative_intensity": 9, "raman_active": true, "kinetic_energy": "O 71%, Al 25%"}, {"frequency_cm-1": 223, "symmetry": "B2 (∥ b)", "relative_intensity": 29, "raman_active": true, "kinetic_energy": "O 46%, Nb 40%"}, {"frequency_cm-1": 242, "symmetry": "A2", "relative_intensity": null, "raman_active": true, "kinetic_energy": "Nb 67%, O 22%"}, {"frequency_cm-1": 260, "symmetry": "B1 (∥ a)", "relative_intensity": 6, "raman_active": true, "kinetic_energy": "O 94%"}, {"frequency_cm-1": 290, "symmetry": "B2 (∥ b)", "relative_intensity": 41, "raman_active": true, "kinetic_energy": "Al 74%, O 24%", "motion": "stretches Al–O"}, {"frequency_cm-1": 305, "symmetry": "B1 (∥ a)", "relative_intensity": 27, "raman_active": true, "kinetic_energy": "O 69%, Nb 29%", "motion": "stretches Nb–O"}, {"frequency_cm-1": 327, "symmetry": "A1 (∥ c)", "relative_intensity": 57, "raman_active": true, "kinetic_energy": "O 51%, Al 49%", "motion": "stretches Al–O"}, {"frequency_cm-1": 336, "symmetry": "A2", "relative_intensity": null, "raman_active": true, "kinetic_energy": "Al 59%, O 25%, Nb 16%", "motion": "stretches Al–O"}, {"frequency_cm-1": 342, "symmetry": "A1 (∥ c)", "relative_intensity": 32, "raman_active": true, "kinetic_energy": "O 87%"}, {"frequency_cm-1": 364, "symmetry": "B2 (∥ b)", "relative_intensity": 0, "raman_active": true, "kinetic_energy": "O 91%"}, {"frequency_cm-1": 368, "symmetry": "A2", "relative_intensity": null, "raman_active": true, "kinetic_energy": "O 78%, Al 17%"}, {"frequency_cm-1": 406, "symmetry": "B1 (∥ a)", "relative_intensity": 15, "raman_active": true, "kinetic_energy": "O 75%", "motion": "stretches Al–O"}, {"frequency_cm-1": 407, "symmetry": "B2 (∥ b)", "relative_intensity": 0, "raman_active": true, "kinetic_energy": "O 51%, Al 44%"}, {"frequency_cm-1": 442, "symmetry": "B1 (∥ a)", "relative_intensity": 16, "raman_active": true, "kinetic_energy": "O 65%, Al 24%"}, {"frequency_cm-1": 443, "symmetry": "A2", "relative_intensity": null, "raman_active": true, "kinetic_energy": "O 97%"}, {"frequency_cm-1": 450, "symmetry": "A1 (∥ c)", "relative_intensity": 7, "raman_active": true, "kinetic_energy": "O 99%", "motion": "stretches Al–O"}, {"frequency_cm-1": 474, "symmetry": "A1 (∥ c)", "relative_intensity": 16, "raman_active": true, "kinetic_energy": "O 98%", "motion": "stretches Nb–O"}, {"frequency_cm-1": 479, "symmetry": "B2 (∥ b)", "relative_intensity": 100, "raman_active": true, "kinetic_energy": "O 87%", "motion": "stretches Nb–O"}, {"frequency_cm-1": 502, "symmetry": "A2", "relative_intensity": null, "raman_active": true, "kinetic_energy": "O 95%", "motion": "stretches Al–O"}, {"frequency_cm-1": 527, "symmetry": "B2 (∥ b)", "relative_intensity": 3, "raman_active": true, "kinetic_energy": "O 99%", "motion": "stretches Al–O"}, {"frequency_cm-1": 570, "symmetry": "B1 (∥ a)", "relative_intensity": 1, "raman_active": true, "kinetic_energy": "Al 39%, O 38%, Nb 22%", "motion": "stretches Nb–O"}, {"frequency_cm-1": 578, "symmetry": "B2 (∥ b)", "relative_intensity": 6, "raman_active": true, "kinetic_energy": "O 60%, Al 39%", "motion": "stretches Al–O and Nb–O"}, {"frequency_cm-1": 581, "symmetry": "B1 (∥ a)", "relative_intensity": 76, "raman_active": true, "kinetic_energy": "Al 51%, O 39%", "motion": "stretches Al–O and Nb–O"}, {"frequency_cm-1": 596, "symmetry": "A2", "relative_intensity": null, "raman_active": true, "kinetic_energy": "O 96%", "motion": "stretches Al–O"}, {"frequency_cm-1": 642, "symmetry": "A1 (∥ c)", "relative_intensity": 30, "raman_active": true, "kinetic_energy": "O 97%", "motion": "stretches Nb–O"}, {"frequency_cm-1": 665, "symmetry": "A2", "relative_intensity": null, "raman_active": true, "kinetic_energy": "O 90%", "motion": "stretches Nb–O"}, {"frequency_cm-1": 732, "symmetry": "B2 (∥ b)", "relative_intensity": 49, "raman_active": true, "kinetic_energy": "O 91%", "motion": "stretches Nb–O and Al–O"}, {"frequency_cm-1": 764, "symmetry": "A1 (∥ c)", "relative_intensity": 13, "raman_active": true, "kinetic_energy": "O 99%", "motion": "stretches Nb–O"}, {"frequency_cm-1": 787, "symmetry": "B1 (∥ a)", "relative_intensity": 12, "raman_active": true, "kinetic_energy": "O 88%", "motion": "stretches Nb–O"}, {"frequency_cm-1": 883, "symmetry": "A2", "relative_intensity": null, "raman_active": true, "kinetic_energy": "O 97%", "motion": "stretches Nb–O"}]}, "structure": {"cell": {"a": 4.82, "b": 4.601, "c": 5.459}, "sites": [["Al", "2a", 0, 0, 0], ["Nb", "2b", 0.5, 0, 0.3577], ["O", "4c", 0.1741, 0.2341, 0.2687], ["O", "4c", 0.3172, 0.7161, 0.544]], "relaxed_in": "r²SCAN", "starting_structure": "a guess, made by putting other elements into a known structure and scaling its cell"}, "ground_state": {"method": "r²SCAN", "program": "dft", "energy_above_hull_meV_per_atom": 40, "magnetic_order": "none"}, "notes_on_the_results": {"notes": ["The Born charges, as means over directions and each element's atoms, are 3.55 for Al, 6.06 for Nb and −2.40 for O. A line's dipole needn't follow from the mean Born charges, since their principal values run from 2.97 to 4.39 for Al, from 5.01 to 7.19 for Nb and from −4.41 to −1.20 for O.", "The remaining notes are on the crystal's structure and ground state.", "The crystal lies 40 meV per atom above another structure of this formula, one from the Materials Project in space group C2/m."]}, "run_times": {"this_property": ["r²SCAN DFPT Γ-point phonons, permittivity and Born charges with their ground state (12 atoms, 96 k-points, further k-points of its own for the field's response): 58 s on 16 vCPUs (Intel Xeon)."]}}